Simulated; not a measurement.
{"formula": "HfZr2Zn", "space_group": "P4/mmm", "property": "orbital make-up of the electronic states", "method": {"name": "r²SCAN, with Löwdin's projections of the states", "program": "our DFT code", "known_error": "In our tests on 61 crystals, our DFT code and VASP agreed within 0.05 eV on a centre and 1 point on a share nine times in ten, but another choice of orbitals often changes a share by 10 to 60% of itself, and typically moves a centre by 0.1 eV, or by 0.3 for an early metal's d and 0.7 for a metal's p."}, "notes": ["Our DFT code projects the states on free atoms' orbitals, made orthogonal by Löwdin's method, and our own script averages over energy, so counts and shares are approximate.", "A shell's centre is the mean energy of the middle 80% of its filled states, over all its element's atoms, and its marks are the means around their 10% and 90% points. Its count includes its share of the bonds, so a formally empty shell has one too.", "In our tests against measurement (in arXiv:1505.05245 and arXiv:2007.11150), r²SCAN put the d states of Zn and Cd 1.6 to 3.2 eV too high.", "Energies are from the Fermi level, and states are counted down to −17 eV. A shell may have gaps between its marks, so its centre is a mean and needn't be a level. Weight in a distant band can pull a mark far out, and the centre too.", "Densities of states are of both spins, and are converged to about 5%, except beside narrow peaks and in dips. Those at the Fermi level are averaged over about 0.1 eV, so beside a steep edge they take in its tail.", "The rest of the states lies in shells that aren't named, such as most elements' outer s, or in no orbital, as between the atoms. Most metals' empty p shells aren't projected on, so their neighbours' counts and shares take in part of that weight.", "These states are calculated without spin–orbit coupling, which would split Hf 5d."], "structure": {"cell": {"a": 3.212, "c": 8.07}, "sites": [["Hf", "1a", 0, 0, 0], ["Zr", "2h", 0.5, 0.5, 0.2719], ["Zn", "1b", 0, 0, 0.5]], "relaxed_in": "r²SCAN", "starting_structure": "a calculated one from the Alexandria database"}, "values": {"filled_shells": {"Hf 5d": {"electrons_per_atom": 3.0, "centre_eV": -1.47, "lower_mark_eV": -2.9, "upper_mark_eV": -0.4}, "Zr 4d": {"electrons_per_atom": 3.3, "centre_eV": -1.54, "lower_mark_eV": -3.9, "upper_mark_eV": -0.3}, "Zn 3d": {"electrons_per_atom": 9.9, "centre_eV": -7.3, "lower_mark_eV": -7.4, "upper_mark_eV": -7.2}}, "states_at_the_fermi_level_per_eV_per_atom": 1.04, "mean_states_per_eV_per_atom_in_ranges_from_the_fermi_level": {"−1.5 to 0 eV": 1.03, "−0.3 to 0 eV": 0.9, "0 to 0.3 eV": 0.99, "0 to 1.5 eV": 0.91}, "shares_at_the_fermi_level_percent": {"Zr 4d": 61, "Hf 5d": 16, "the rest": 22}, "states_at_the_fermi_level_per_eV_per_atom_of_its_element": {"Hf 5d": 0.68, "Zr 4d": 1.27, "Zn 3d": 0.014}}, "ground_state": {"method": "r²SCAN", "program": "our DFT code", "energy_above_hull_meV_per_atom": 34, "magnetic_order": "none"}, "notes_on_the_results": {"notes": ["Within 1.5 eV of the Fermi level the density of states, per eV and atom and averaged over about 0.1 eV, is highest (1.83) at the upper end of that range. Within 1.5 eV of the Fermi level it is lowest (0.72) at +0.90 eV."]}, "run_times": {"this_property": ["Our DFT code, r²SCAN single point with density of states (4 atoms, 605 k-points, 3,200-point k-mesh for the density of states): 26 s on 4 vCPUs (AMD EPYC)."]}}